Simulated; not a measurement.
{"formula": "BaVOF5", "space_group": "Pbcm", "property": "spin–orbit splittings at the band edges", "method": {"name": "r²SCAN with spin–orbit coupling", "program": "dft", "known_error": "In our tests on 11 semiconductors with no atom heavier than tellurium, r²SCAN's split-off energies were typically 5% under the measured ones (in Carrier and Wei, arXiv:cond-mat/0403409), while its gaps are usually too narrow, and its spin splittings have had only one test against measurement (Sakano et al., arXiv:1205.3005)."}, "notes": ["The bands, and so the gap, were made self-consistent with spin–orbit coupling, with no atom moved.", "The crystal has an inversion, which with time reversal keeps every level twofold, so no band's spins are split.", "Coordinates of k are in the reciprocal axes of the conventional cell.", "The remaining notes are on the crystal's structure and ground state.", "In our tests on thirteen oxides of pentavalent V, the gap in r²SCAN was from 13% narrower than the measured one to 30% wider, and more often wider."], "values": {"r²SCAN_gap_without_the_coupling_eV": 3.32, "r²SCAN_gap_with_the_coupling_eV": 3.31, "valence_top_at": "Γ", "conduction_bottom_at": "near k = (0, 0.33, 0)", "valence_spin_splitting_meV": 0, "valence_spin_splitting_coefficient_α_eV_Å": 0, "conduction_spin_splitting_meV": 0, "conduction_spin_splitting_coefficient_α_eV_Å": 0}, "structure": {"cell": {"a": 4.912, "b": 9.935, "c": 9.81}, "sites": [["Ba", "4c", -0.0149, 0.25, 0], ["V", "4d", 0.4073, 0.5506, 0.25], ["O", "4d", 0.3494, 0.9476, 0.25], ["F", "4d", 0.0769, 0.6843, 0.25], ["F", "8e", 0.1979, 0.0268, 0.6157], ["F", "8e", 0.4728, 0.1683, 0.1179]], "relaxed_in": "r²SCAN", "starting_structure": "a guess, made by putting other elements into another crystal's structure, and relaxing or resizing it with learned potentials"}, "ground_state": {"method": "r²SCAN", "program": "dft", "energy_above_hull_meV_per_atom": 0, "magnetic_order": "none"}, "notes_on_the_results": {"notes": ["Without the coupling, neither edge is a threefold level that lies clear of the other bands, so no split-off energy is given."]}, "run_times": {"this_property": ["r²SCAN+SOC single point with band energies (32 atoms, 24 k-points, with a search for the band edges over many further k-points): 32 s on 16 vCPUs (AMD EPYC)."]}}